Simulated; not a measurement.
{"formula": "Hf8Co2Pt", "space_group": "C2/m", "property": "electric field gradients and quadrupole couplings", "method": {"name": "r²SCAN", "program": "dft", "known_error": "These runs use's own PAW data, which differ from the ground state's."}, "notes": ["The gradients are for atoms at rest. Vzz is the tensor's principal value of largest size. A coupling is the size of eQVzz/h, for the isotope's tabulated quadrupole moment Q (Stone, IAEA, INDC(NDS)-0833, 2021). A site's number counts its element's sites in the structure's order.", "Spin–orbit coupling is left out, which can move the gradients at and beside Hf and Pt. In our tests it moved some heavy elements' by next to nothing, and Bi's in Bi₂Se₃ by over half.", "We haven't compared a gradient at Pt with measurement, so the known error doesn't cover it.", "The remaining notes are on the crystal's structure and ground state.", "r²SCAN puts the magnetic metals Cr, Fe and Co too low in energy beside many of their compounds, so one that has been made can seem unstable, most of all where that element is among its competing phases."], "caution": "Some of these results are doubtful; see the notes after them.", "structure": {"cell": {"a": 16.534, "b": 4.556, "c": 6.025, "beta": 109.94}, "sites": [["Hf", "4i", 0.0933, 0, 0.4811], ["Hf", "4i", 0.1784, 0, 0.0059], ["Hf", "4i", 0.2983, 0, 0.6486], ["Hf", "4i", 0.4702, 0, 0.2332], ["Co", "4i", 0.3309, 0, 0.2673], ["Pt", "2a", 0, 0, 0]], "relaxed_in": "r²SCAN", "starting_structure": "a calculated one from the Alexandria database"}, "values": {"sites": {"Hf1": {"Vzz_1e21_V_per_m2": -13.6, "asymmetry": 0.85, "isotope": "177Hf", "quadrupole_coupling_size_MHz": 1107, "highest_NQR_line_MHz": 219}, "Hf2": {"Vzz_1e21_V_per_m2": -10.4, "asymmetry": 0.12, "isotope": "177Hf", "quadrupole_coupling_size_MHz": 845, "highest_NQR_line_MHz": 181}, "Hf3": {"Vzz_1e21_V_per_m2": -21.5, "asymmetry": 0.01, "isotope": "177Hf", "quadrupole_coupling_size_MHz": 1751, "highest_NQR_line_MHz": 375}, "Hf4": {"Vzz_1e21_V_per_m2": 12.1, "asymmetry": 0.57, "isotope": "177Hf", "quadrupole_coupling_size_MHz": 982, "highest_NQR_line_MHz": 203}, "Co": {"Vzz_1e21_V_per_m2": 3.06, "asymmetry": 0.8, "isotope": "59Co", "quadrupole_coupling_size_MHz": 31.1, "highest_NQR_line_MHz": 6.21}, "Pt": {"Vzz_1e21_V_per_m2": -15.9, "asymmetry": 0.01, "Vzz_axis": "at 44° to its shortest bond (to Hf)"}}}, "ground_state": {"method": "r²SCAN", "program": "dft", "energy_above_hull_meV_per_atom": 112, "magnetic_order": "none"}, "notes_on_the_results": {"notes": ["By Löwdin's projections in the DFT code, Pt's d orbitals hold 8.86 electrons, and dxy + dx²−y² − (dxz + dyz)/2 − dz² is +0.03, with z along the axis of Vzz. These counts move charge from anions to cations, so they compare only between sites with like neighbours, and to about 0.03 electron. A positive imbalance makes Vzz more positive, but uneven p orbitals, which aren't counted, often outweigh it.", "The gradient at Pt is what is left of large parts that cancel.", "At Hf1, Hf2, Hf3, Hf4 and Co, a coarser mesh of k-points may change the gradient by up to a quarter, or by 0.04 × 10²¹ V/m² where it is small.", "Where the asymmetry is near 1, Vzz's sign and axis say little."]}, "run_times": {"this_property": ["r²SCAN single point with electric field gradients (11 atoms, 960 k-points): 49 s on 16 vCPUs (Intel Xeon).", "r²SCAN single point with electric field gradients on a coarser k-mesh as a check (11 atoms, 450 k-points): 2.2 min on 4 vCPUs (Intel Xeon).", "r²SCAN single point (11 atoms, 450 k-points): 58 s on 16 vCPUs (Intel Xeon).", "Together these used 37 vCPU-minutes."]}}